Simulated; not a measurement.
{"formula": "MnAuSe4", "space_group": "P2/m", "property": "relaxed structure and formation energy", "method": {"name": "r²SCAN", "program": "dft", "known_error": "On magnetic metals in our tests, it missed measured formation enthalpies by 0.08 eV per atom and volumes by 2% on average. Its competing phases and elements may have used any of our builds. Put on one zero, their energies agreed within 0.13 meV per atom in nine of ten, but about one magnetic run in fifty ended in another state."}, "notes": ["A learned potential took the relaxation's first steps, and DFT finished it. No distortion of lower symmetry was looked for, except any that an order of spins or orbitals brings, so the crystal may be unstable against one.", "The values with spin–orbit coupling rest on a further run, with no atom moved and the spins started along c. All the others leave it out.", "The hull is built from a list of measured and predicted phases of these elements, in the same method. Most of those were relaxed by a learned potential and then loosely by DFT, which in a few left the potential's cell as it was.", "In our tests the cohesive energies of 22 transition metals missed by 0.4 eV per atom on average, and a compound carries its elements' errors in proportion.", "The states at the Fermi level are averaged over about 0.1 eV.", "A label such as Se1 counts that element's sites, in the structure's order.", "Without a U, r²SCAN can turn an insulating sulfide or selenide with moments into a metal, as r²SCAN did GaV₄S₈ in our tests, though most such metals had no gap in HSE06 either.", "r²SCAN can give a metal moments that are too large, or that the real one lacks, and can choose the wrong order."], "caution": "Some of these results are doubtful; see the notes after them.", "values": {"formation_energy_eV_per_atom": -0.35, "energy_above_hull_meV_per_atom": 31, "cohesive_energy_eV_per_atom": 3.14, "band_gap_eV": 0.0, "states_at_fermi_level_per_eV_per_atom": 0.23, "unenhanced_sommerfeld_coefficient_mJ_per_K2_per_mol_of_atoms": 0.55, "density_g_per_cm3": 6.75, "volume_Å3_per_atom": 23.27, "magnetic_order": "ferromagnetic", "kind_of_order_is_decided_in_this_method": false, "net_moment_μB_per_formula_unit": 4.0, "formation_energy_with_spin_orbit_eV_per_atom": -0.354, "band_gap_with_spin_orbit_eV": 0.0, "states_at_fermi_level_with_spin_orbit_per_eV_per_atom": 0.23, "dimensions_of_bonding": 3, "is_polar": false, "nearest_neighbours_Å": {"Se–Se": 2.37, "Au–Se": 2.5, "Mn–Se": 2.59}, "neighbours": {"Mn": "6 Se (2 at 2.59 and 4 at 2.62 Å) [MnSe₆ octahedron]", "Au": "6 Se (4 at 2.50 and 2 at 3.26 Å) [AuSe₄ square, angles 83 to 97°]", "Se1": "2 Au at 2.50 Å and 1 Mn at 2.59 Å", "Se2": "1 Se at 2.37 Å, 2 Mn at 2.62 Å and 1 Au at 3.26 Å"}, "shortest_distances_of_other_pairs_Å": {"Mn–Mn": 3.74, "Au–Au": 3.74}, "lowest_mixture_of_other_formulas": [{"formula": "MnSe2", "space_group": "P-3m1", "share_of_atoms": 0.5, "formation_energy_eV_per_atom": -0.675, "structure_is_by_analogy": true}, {"formula": "AuSe", "space_group": "C2/m", "share_of_atoms": 0.333, "formation_energy_eV_per_atom": -0.132, "structure_is_from": "the Materials Project"}, {"formula": "Se", "share_of_atoms": 0.167}], "energy_above_that_mixture_meV_per_atom": 31}, "structure": {"cell": {"a": 5.163, "b": 3.745, "c": 7.225, "beta": 91.64}, "sites": [["Mn", "1a", 0, 0, 0], ["Au", "1f", 0, 0.5, 0.5], ["Se", "2m", 0.2097, 0, 0.3302], ["Se", "2n", 0.3199, 0.5, 0.895]], "relaxed_in": "r²SCAN", "before_relaxation": {"source": "a calculated one, made by putting other elements into a structure from the Materials Project or the Crystallography Open Database and relaxing it with the learned potential PET-OMat", "space_group": "P2/m", "cell": {"a": 5.094, "b": 3.683, "c": 7.243, "beta": 91.31}, "sites": [["Mn", "1a", 0, 0, 0], ["Au", "1f", 0, 0.5, 0.5], ["Se", "2m", 0.2031, 0, 0.3087], ["Se", "2n", 0.2961, 0.5, 0.8983]]}}, "notes_on_the_results": {"notes": ["Through its 6 Se, Mn shares edges with 2 Mn and 4 Au. Through its 6 Se, Au shares edges with 4 Mn and 2 Au.", "The formation energy is relative to antiferromagnetic δ-Mn (lower in r²SCAN than its usual form), fcc Au and trigonal Se.", "The MnSe₂ in the mixture lies 46 meV per atom below a measured form, which is in space group Pa-3 (COD 1010097).", "Another structure of this formula, one built by analogy with a form of CuMnSe₄, in space group P2_1/c, lies 80 meV per atom above the crystal.", "The magnetic order is undecided, since the lowest states are too close to rank with confidence.", "Its electrons could fill whole bands, but these overlap the next by at least 1.35 eV."]}, "run_times": {"relaxation_and_ground_state": ["r²SCAN single point, 6 runs (6 atoms, spin-polarised): from 13 s (80 k-points) to 20 s (256 k-points, light settings) on 4 vCPUs (AMD EPYC), summing to 99 s.", "r²SCAN single point, 13 runs (spin-polarised): from 11 s (12 atoms, 126 k-points, light settings) to 70 s (24 atoms, 60 k-points, light settings) on 16 vCPUs, summing to 5.4 min.", "r²SCAN relaxation, 3 runs (spin-polarised): from 24 s (6 atoms, 288 k-points, 9 steps) to 75 s (24 atoms, 70 k-points, 5 steps) on 16 vCPUs (AMD EPYC), summing to 2.1 min.", "r²SCAN single point with band energies, 3 runs (6 atoms, 640 k-points, spin-polarised): from 17 s (bands at 75 k-points) to 23 s (bands at 452 k-points) on 16 vCPUs (AMD EPYC), summing to 57 s.", "r²SCAN single point with density of states (6 atoms, 128 k-points, 1,024-point k-mesh for the density of states, spin-polarised): 11 s on 16 vCPUs (AMD EPYC).", "r²SCAN+SOC single point with density of states (6 atoms, 128 k-points, 1,024-point k-mesh for the density of states): 38 s on 16 vCPUs (AMD EPYC).", "Together these used 2.6 vCPU-hours."]}}